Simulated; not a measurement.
{"formula": "Cu2C3N3H3I2", "space_group": "Cmc2_1", "property": "Seebeck coefficient against doping and temperature", "of": {"carriers": "electrons"}, "method": {"name": "Boltzmann equation at a constant relaxation time, on r²SCAN's bands with spin–orbit coupling", "program": "The DFT code and BoltzTraP2 26.3.1", "known_error": "In our only tests with gaps over 1 eV in r²SCAN, on three oxides and TiCoSb, whose gaps reach 2.2 eV, it fell short of all 14 measured coefficients, typically by a third."}, "notes": ["BoltzTraP2 interpolated the bands from 78 k-points that symmetry leaves distinct, and misses further points near the edges by about 1 meV.", "Each mass is that of one parabolic band with as many electrons and the same conductivity or Seebeck coefficient. Those are of the electrons alone, and count the undoped crystal's own among them.", "The values without an axis are for grains of all orientations side by side.", "While one sign of carrier conducts, the coefficient depends on how the relaxation time changes with energy, and not on its length. The second set of values has scattering in proportion to the density of states, which in doped crystals missed measurements by more, nearly always falling short, and sometimes had the wrong sign.", "The highest power factor is sought among the dopings of 10¹⁷ to 10²¹ per cm³ that give the coefficient the carriers' own sign, and leave the Fermi level within 0.5 eV of the gap.", "Doping only moves the Fermi level in the static crystal's bands, which is crude at 10²¹ per cm³. Phonon drag and polarons are left out, and whether the crystal can be so doped or so heated isn't calculated.", "The remaining notes are on the crystal's structure and ground state.", "r²SCAN binds monovalent Cu in halides too weakly against divalent Cu and the metal, by 0.3 to 0.5 eV for each Cu atom in our tests against measurement. So it makes the real CuCl, CuBr and CuI unstable, and halides with less Cu too stable.", "r²SCAN puts Cu's and Ag's filled d levels too high, so such a compound's gap is typically 0.6 to 1.1 eV too narrow, and can close."], "caution": "Some of these results are doubtful; see the notes after them.", "values": {"net_doping_per_cm3": [1e+18, 1e+19, 1e+20, 1e+21], "seebeck_coefficient_microvolt_per_K": {"300 K": [-660, -462, -267, -93], "600 K": [-726, -531, -334, -139], "900 K": [125, -492, -367, -170]}, "seebeck_coefficient_with_scattering_by_density_of_states_microvolt_per_K": {"300 K": [-603, -406, -214, -69], "600 K": [-686, -492, -296, -106], "900 K": [194, -445, -334, -138]}, "seebeck_coefficient_by_axis_microvolt_per_K": {"a": {"300 K": [-605, -407, -210, -43], "600 K": [-679, -486, -288, -103], "900 K": [274, -424, -335, -144]}, "b": {"300 K": [-644, -446, -251, -68], "600 K": [-702, -506, -307, -108], "900 K": [106, -470, -339, -139]}, "c": {"300 K": [-713, -515, -319, -130], "600 K": [-767, -572, -373, -172], "900 K": [122, -520, -398, -198]}}, "conductivity_over_relaxation_time_1e18_per_ohm_m_s": {"300 K": [0.0077, 0.077, 0.75, 6.0], "600 K": [0.0054, 0.054, 0.53, 4.4], "900 K": [0.018, 0.04, 0.37, 3.2]}, "conductivity_over_relaxation_time_by_axis_1e18_per_ohm_m_s": {"a": {"300 K": [0.0021, 0.021, 0.19, 0.84], "600 K": [0.00097, 0.0097, 0.092, 0.6], "900 K": [0.0036, 0.0062, 0.055, 0.42]}, "b": {"300 K": [0.015, 0.15, 1.4, 9.6], "600 K": [0.0087, 0.086, 0.84, 6.3], "900 K": [0.024, 0.057, 0.52, 4.1]}, "c": {"300 K": [0.0063, 0.064, 0.65, 7.5], "600 K": [0.0065, 0.065, 0.65, 6.4], "900 K": [0.025, 0.058, 0.53, 5.0]}}, "undoped_seebeck_coefficient_microvolt_per_K": {"600 K": 364, "900 K": 319}, "undoped_seebeck_coefficient_with_scattering_by_density_of_states_microvolt_per_K": {"600 K": 466, "900 K": 359}, "undoped_seebeck_coefficient_by_axis_microvolt_per_K": {"a": {"600 K": 546, "900 K": 421}, "b": {"600 K": 282, "900 K": 300}, "c": {"600 K": 415, "900 K": 322}}, "undoped_conductivity_over_relaxation_time_1e18_per_ohm_m_s": {"600 K": 0.00045, "900 K": 0.019}, "undoped_conductivity_over_relaxation_time_by_axis_1e18_per_ohm_m_s": {"a": {"600 K": 0.00012, "900 K": 0.0042}, "b": {"600 K": 0.00064, "900 K": 0.026}, "c": {"600 K": 0.0006, "900 K": 0.028}}, "undoped_carriers_of_each_sign_per_cm3": {"600 K": 2.7e+16, "900 K": 1.5e+18}, "fermi_level_above_the_conduction_band_bottom_eV": {"300 K": [-0.14, -0.08, -0.02, 0.07], "600 K": [-0.34, -0.22, -0.1, 0.04], "900 K": [-0.5, -0.38, -0.2, -0.01]}, "conductivity_mass_in_electron_masses": {"300 K": [3.7, 3.7, 3.8, 4.7], "600 K": [5.2, 5.3, 5.3, 6.4], "900 K": [7.5, 7.5, 7.7, 8.9]}, "seebeck_mass_in_electron_masses": {"300 K": [3.6, 3.6, 3.6, 3.3], "600 K": [3.1, 3.1, 3.1, 2.7], "900 K": [2.7, 2.7, 2.7, 2.5]}, "highest_power_factor_over_relaxation_time_1e10_W_per_m_K2_s": {"300 K": 6.9, "600 K": 9.4, "900 K": 9.4}, "doping_at_that_power_factor_per_cm3": {"300 K": 4e+20, "600 K": 6e+20, "900 K": 7e+20}, "seebeck_coefficient_at_that_power_factor_microvolt_per_K": {"300 K": -167, "600 K": -187, "900 K": -196}, "gap_of_these_bands_eV": 1.02}, "structure": {"cell": {"a": 15.532, "b": 7.729, "c": 6.934}, "sites": [["Cu", "8b", 0.1862, 0.1623, 0], ["C", "4a", 0, 0.2052, 0.0378], ["C", "8b", 0.0723, 0.3952, 0.2251], ["N", "4a", 0, 0.4644, 0.2909], ["N", "8b", 0.0759, 0.2645, 0.098], ["H", "4a", 0, 0.1014, 0.9327], ["H", "8b", 0.1331, 0.4472, 0.2755], ["I", "8b", 0.1823, 0.1604, 0.622]], "relaxed_in": "r²SCAN", "starting_structure": "a measured one from the Crystallography Open Database"}, "ground_state": {"method": "r²SCAN", "program": "dft", "energy_above_hull_meV_per_atom": 179, "magnetic_order": "none"}, "notes_on_the_results": {"notes": ["The undoped crystal's own electrons and holes change the coefficient by 10 μV/K or more up to 10¹⁹ per cm³ at 900 K, and the second set's often at heavier doping and lower temperature too. Those values, of which some even have their sign reversed, hang on the gap, and on giving electrons and holes the same relaxation time. r²SCAN usually makes a gap too narrow. HSE06 gives these bands a gap of 2.00 eV.", "The bands have a gap of 1.02 eV, against a gap of 1.08 eV without spin–orbit coupling.", "Within 0.3 eV of their bottom, the conduction bands have minima at the zone-boundary point k = (1, 0, 0) (one valley), at the zone-boundary point k = (1, 0, 0.5) (one valley, in one spin–orbit branch, 0.17 eV higher), at the zone-boundary point k = (0.5, 0.5, 0) (one valley, 0.19 eV higher) and at the zone-boundary point k = (0, 0, 0.5) (one valley, shared by 2 bands, 0.28 eV higher). Here k is in the reciprocal axes of the conventional cell. Valleys with a barrier of under 15 meV between them count as one. Where the coupling parts the spins, a valley that is named for a point may lie beside it.", "The undoped values hang on the gap, and the coefficient above all on the assumption that electrons and holes have the same relaxation time. At 600 K they hold only for a perfect crystal, since a real one's defects can outnumber so few carriers. At 300 K the gap is too wide for the sums to give them."]}, "run_times": {"this_property": ["r²SCAN+SOC single point with band energies, 2 runs (26 atoms, 36 k-points): 26 s (bands at 24 k-points) and 54 s (bands at 78 k-points) on 16 vCPUs (AMD EPYC).", "BoltzTraP2, band interpolation and Boltzmann transport (26 atoms, 32 bands, 78 irreducible k-points): 5 s on 4 vCPUs (Intel Xeon).", "BoltzTraP2, band interpolation and search for valleys (26 atoms, 32 bands, 78 irreducible k-points): 2 s on 4 vCPUs (Intel Xeon).", "Together these used 22 vCPU-minutes."]}}